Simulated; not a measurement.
{"formula": "BiRhTe", "space_group": "P2_13", "property": "spin–orbit splittings at the band edges", "method": {"name": "r²SCAN with spin–orbit coupling", "program": "dft", "known_error": "In our tests on 11 semiconductors with no atom heavier than tellurium, r²SCAN's split-off energies were typically 5% under the measured ones (in Carrier and Wei, arXiv:cond-mat/0403409), while its gaps are usually too narrow, and its spin splittings have had only one test against measurement (Sakano et al., arXiv:1205.3005)."}, "notes": ["The bands, and so the gap, were made self-consistent with spin–orbit coupling, with no atom moved.", "Coordinates of k are in the reciprocal axes of the conventional cell.", "The remaining notes are on the crystal's structure and ground state.", "The ground state's two gaps alone don't show whether spin–orbit coupling has inverted the bands.", "Without spin–orbit coupling, the gap in r²SCAN of a compound of Pb, Bi or Po can be far wider than the real one, as it is in PbTe and Bi₂Te₃."], "caution": "Some of these results are doubtful; see the notes after them.", "structure": {"cell": {"a": 6.567}, "sites": [["Bi", "4a", 0.1188, 0.1188, 0.1188], ["Rh", "4a", 0.7561, 0.7561, 0.7561], ["Te", "4a", 0.3767, 0.3767, 0.3767]], "relaxed_in": "r²SCAN", "starting_structure": "a calculated one from the Materials Project"}, "values": {"r²SCAN_gap_without_the_coupling_eV": 0.25, "r²SCAN_gap_with_the_coupling_eV": 0.16, "valence_top_at": "near k = (0.36, 0.32, 0)", "conduction_bottom_at": "near k = (0.06, 0.04, 0)", "valence_spin_splitting_meV": 120, "conduction_spin_splitting_meV": 18}, "ground_state": {"method": "r²SCAN", "program": "dft", "energy_above_hull_meV_per_atom": 0, "magnetic_order": "none"}, "notes_on_the_results": {"notes": ["In so narrow a gap the coupling may have inverted the bands, which this calculation doesn't check.", "Without the coupling, neither edge is a threefold level that lies clear of the other bands, so no split-off energy is given.", "Spins at the valence edge: the band's two branches lie 123 meV apart. The edge is a valley away from the k-points at which time reversal makes them meet, so it has no linear coefficient.", "Spins at the conduction edge: the band's two branches lie 18 meV apart. The edge lies 0.072 Å⁻¹ from Γ, where time reversal makes them meet, and 24 meV lower than the band there. That is more than the splitting, so the edge has been moved by something else, and no linear coefficient describes it."]}, "run_times": {"this_property": ["r²SCAN+SOC single point with band energies (12 atoms, 54 k-points, with a search for the band edges over many further k-points): 48 s on 16 vCPUs (AMD EPYC)."]}}